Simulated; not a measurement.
{"formula": "Ba6PtS5", "space_group": "C2/m", "property": "electric field gradients and quadrupole couplings", "method": {"name": "r²SCAN+rVV10", "program": "dft", "known_error": "In our tests on 74 crystals, 83 quadrupole couplings of various elements lay typically 10% from the measured ones, and within 25% four times in five, though small ones can be far off."}, "notes": ["The gradients are for atoms at rest. Vzz is the tensor's principal value of largest size. A coupling is the size of eQVzz/h, for the isotope's tabulated quadrupole moment Q (Stone, IAEA, INDC(NDS)-0833, 2021). A site's number counts its element's sites in the structure's order.", "Spin–orbit coupling is left out, which can move the gradients at and beside Pt. In our tests it moved some heavy elements' by next to nothing, and Bi's in Bi₂Se₃ by over half.", "The remaining notes are on the crystal's structure and ground state.", "The gap in r²SCAN+rVV10 is typically 20 to 30% too narrow, by our tests.", "With spin–orbit coupling a gap in r²SCAN+rVV10 is usually too narrow, so it needn't be nearer the real one than the gap without."], "caution": "Some of these results are doubtful; see the notes after them.", "values": {"sites": {"Ba1": {"Vzz_1e21_V_per_m2": 4.65, "asymmetry": 0.01, "isotope": "137Ba", "quadrupole_coupling_size_MHz": 26.5, "highest_NQR_line_MHz": 13.3}, "Ba2": {"Vzz_1e21_V_per_m2": 4.6, "asymmetry": 0.02, "isotope": "137Ba", "quadrupole_coupling_size_MHz": 26.2, "highest_NQR_line_MHz": 13.1}, "Pt": {"Vzz_1e21_V_per_m2": null}, "S1": {"Vzz_1e21_V_per_m2": 0.37, "asymmetry": 0.18, "Vzz_axis": "towards a neighbouring Ba", "isotope": "33S", "quadrupole_coupling_size_MHz": 0.621, "highest_NQR_line_MHz": 0.312}, "S2": {"Vzz_1e21_V_per_m2": -0.03, "asymmetry": 0.19, "Vzz_axis": "along c", "isotope": "33S", "quadrupole_coupling_size_MHz": 0.051, "highest_NQR_line_MHz": 0.025}, "S3": {"Vzz_1e21_V_per_m2": -0.188, "asymmetry": 0.11, "Vzz_axis": "towards a neighbouring Ba", "isotope": "33S", "quadrupole_coupling_size_MHz": 0.315, "highest_NQR_line_MHz": 0.158}}}, "structure": {"cell": {"a": 7.816, "b": 13.538, "c": 7.816, "beta": 109.48}, "sites": [["Ba", "4i", 0.2498, 0, 0.7499], ["Ba", "8j", 0.2502, 0.3334, 0.7505], ["Pt", "2a", 0, 0, 0], ["S", "2d", 0, 0.5, 0.5], ["S", "4g", 0, 0.3336, 0], ["S", "4h", 0, 0.1673, 0.5]], "relaxed_in": "r²SCAN+rVV10", "starting_structure": "a calculated one from the Alexandria database"}, "ground_state": {"method": "r²SCAN+rVV10", "program": "dft", "energy_above_hull_meV_per_atom": 32, "magnetic_order": "none"}, "notes_on_the_results": {"notes": ["In 10²¹ V/m², Vzz comes out as +0.08 (asymmetry 0.86) at Pt. That isn't given as a value, since it's what is left of large parts that cancel, on which our codes have disagreed.", "By Löwdin's projections, S1's p orbital along the axis of Vzz holds 1.60 electrons, and the two across it 1.62 each on average; S2's p orbital along the axis of Vzz holds 1.61 electrons, and the two across it 1.61 each on average; S3's p orbital along the axis of Vzz holds 1.62 electrons, and the two across it 1.61 each on average. These counts move charge from anions to cations, so they compare only between sites with like neighbours, and to about 0.03 electron. In our tests an imbalance of under 0.2 electron followed the gradient poorly.", "Where the asymmetry is near 1, Vzz's sign and axis say little."]}, "run_times": {"this_property": ["r²SCAN+rVV10 single point with electric field gradients (12 atoms, 108 k-points): 12 s on 16 vCPUs (AMD EPYC).", "r²SCAN+rVV10 single point (12 atoms, 108 k-points): 14 s on 16 vCPUs (AMD EPYC).", "Together these used 6.9 vCPU-minutes."]}}